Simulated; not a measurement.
{"formula": "C15H18N2O3", "space_group": "P2_1", "property": "relaxed structure and formation energy", "method": {"name": "r²SCAN+rVV10", "program": "dft", "known_error": "On molecular and organic crystals with hydrogen in our tests, none with a Hubbard U, it put 14 formation energies 0.1 eV per atom below their measured enthalpies, and made volumes 5% too small, on average. Its competing phases and elements may have used any of our builds. Put on one zero, their energies agreed within 0.13 meV per atom in nine of ten, but about one magnetic run in fifty ended in another state."}, "notes": ["The hull is built from a list of measured and predicted phases of these elements, in the same method. Most of those were relaxed by a learned potential and then loosely by DFT, which in a few left the potential's cell as it was.", "The formation energy leaves out zero-point energy, which matters with so much hydrogen, and in our tests those of compounds rich in N–H bonds lay 0.06 to 0.19 eV per atom below their measured enthalpies.", "The cohesive energy is relative to free atoms, and not to free molecules.", "An organic compound can lie far above the hull and still keep, since its bonds change only over high barriers.", "The groups are judged by their atoms' distances, and leave out bonds to metals.", "A label such as C1 counts that element's sites, in the structure's order.", "The formation energy is relative to graphite, H₂ molecules, O₂ molecules and N₂ molecules.", "Our list of phases has no other structure of this formula, so none was compared.", "In a crystal of molecules, the gap in r²SCAN+rVV10 was typically 35 to 45% narrower than by G₀W₀ in our tests."], "structure": {"cell": {"a": 7.046, "b": 10.627, "c": 9.408, "beta": 106.37}, "sites": [["C", "2a", -0.001, 0, 0.4685], ["C", "2a", 0.0369, 0.4194, 0.6564], ["C", "2a", 0.0886, 0.2945, 0.1035], ["C", "2a", 0.0935, 0.1865, 0.211], ["C", "2a", 0.1151, 0.8598, 0.9423], ["C", "2a", 0.1557, 0.5728, 0.5094], ["C", "2a", 0.2234, 0.4097, 0.7582], ["C", "2a", 0.2054, 0.9912, 0.545], ["C", "2a", 0.2527, 0.3892, 0.1675], ["C", "2a", 0.2668, 0.0201, 0.8224], ["C", "2a", 0.2725, 0.7666, 0.0249], ["C", "2a", 0.2844, 0.9075, 0.4656], ["C", "2a", 0.3091, 0.0627, 0.6807], ["C", "2a", 0.3397, 0.5654, 0.6122], ["C", "2a", 0.3734, 0.4843, 0.7348], ["H", "2a", 0.0324, 0.6229, 0.8278], ["H", "2a", 0.0937, 0.2201, 0.321], ["H", "2a", 0.1084, 0.2543, 1.0017], ["H", "2a", 0.1119, 0.936, 0.02], ["H", "2a", 0.1312, 0.6351, 0.4148], ["H", "2a", 0.1269, 0.8673, 0.7189], ["H", "2a", 0.1658, 0.8062, 0.2661], ["H", "2a", 0.2333, 0.4325, 0.268], ["H", "2a", 0.2553, 0.4648, 0.0893], ["H", "2a", 0.2282, 0.1313, 0.2249], ["H", "2a", 0.2506, 0.3481, 0.8537], ["H", "2a", 0.2697, 0.1628, 0.669], ["H", "2a", 0.396, 0.3419, 0.1957], ["H", "2a", 0.4607, 0.6222, 0.5976], ["H", "2a", 0.4356, 0.8769, 0.4846], ["H", "2a", 0.4697, 0.0602, 0.7016], ["H", "2a", 0.5107, 0.6786, 0.0165], ["H", "2a", 0.5185, 0.4816, 0.8142], ["O", "2a", 0.2626, 0.7165, 0.1399], ["O", "2a", 0.3261, 0.0806, 0.9399], ["O", "2a", 0.4113, 0.7445, 0.9611], ["N", "2a", 0.1401, 0.8647, 0.345], ["N", "2a", 0.161, 0.9152, 0.8158]], "relaxed_in": "r²SCAN+rVV10", "before_relaxation": {"source": "a measured one from the Crystallography Open Database", "space_group": "P2_1", "cell": {"a": 7.185, "b": 10.85, "c": 9.6, "beta": 105.8}, "sites": [["C", "2a", 0.0113, 0, 0.4742], ["C", "2a", 0.0209, 0.4214, 0.647], ["C", "2a", 0.0745, 0.2992, 0.1011], ["C", "2a", 0.0873, 0.1945, 0.2083], ["C", "2a", 0.1271, 0.86, 0.9423], ["C", "2a", 0.1414, 0.5704, 0.5057], ["C", "2a", 0.2051, 0.4114, 0.7463], ["C", "2a", 0.2133, 0.9919, 0.5501], ["C", "2a", 0.2311, 0.3947, 0.1588], ["C", "2a", 0.2733, 0.0177, 0.8227], ["C", "2a", 0.2785, 0.7682, 0.0247], ["C", "2a", 0.2933, 0.9094, 0.4735], ["C", "2a", 0.3131, 0.0611, 0.6836], ["C", "2a", 0.3211, 0.5624, 0.6055], ["C", "2a", 0.3512, 0.4831, 0.723], ["H", "2a", 0.0276, 0.6293, 0.8343], ["H", "2a", 0.0735, 0.231, 0.3097], ["H", "2a", 0.0904, 0.2547, 0.9897], ["H", "2a", 0.1256, 0.9358, 0.015], ["H", "2a", 0.1405, 0.6187, 0.4219], ["H", "2a", 0.1509, 0.8618, 0.7285], ["H", "2a", 0.1714, 0.8162, 0.2772], ["H", "2a", 0.2143, 0.4333, 0.2583], ["H", "2a", 0.2192, 0.4671, 0.0797], ["H", "2a", 0.2254, 0.1489, 0.2259], ["H", "2a", 0.2306, 0.3493, 0.8374], ["H", "2a", 0.2688, 0.1563, 0.6675], ["H", "2a", 0.3714, 0.3515, 0.179], ["H", "2a", 0.4389, 0.6188, 0.5918], ["H", "2a", 0.4635, 0.8881, 0.4876], ["H", "2a", 0.467, 0.0545, 0.6971], ["H", "2a", 0.4795, 0.6763, 0.0219], ["H", "2a", 0.4935, 0.4776, 0.7981], ["O", "2a", 0.2719, 0.726, 0.1393], ["O", "2a", 0.3307, 0.0772, 0.9368], ["O", "2a", 0.4114, 0.7408, 0.9595], ["N", "2a", 0.1527, 0.868, 0.3563], ["N", "2a", 0.1746, 0.914, 0.8186]]}}, "values": {"formation_energy_eV_per_atom": -0.252, "energy_above_hull_meV_per_atom": 131, "cohesive_energy_eV_per_atom": 4.88, "band_gap_eV": 3.63, "gap_is_direct": false, "least_direct_gap_eV": 3.66, "density_g_per_cm3": 1.35, "volume_Å3_per_atom": 8.89, "magnetic_order": "none", "covalent_groups_of_non_metals_per_formula_unit": {"C15H18N2O3": 1}, "dimensions_of_bonding": 0, "is_polar": true, "nearest_neighbours_Å": {"H–N": 1.01, "H–O": 1.02, "C–H": 1.08, "C–O": 1.23, "C–N": 1.33, "C–C": 1.38}, "neighbours": {"C1 and C8": "3 C at 1.38 to 1.49 Å", "C2": "1 N at 1.37 Å and 2 C at 1.40 and 1.42 Å", "C3": "1 H at 1.09 Å and 3 C (2 at 1.52 and 1 at 1.54 Å)", "C4 and C9": "3 H at 1.09 to 1.10 Å and 1 C at 1.52 Å", "C5": "1 H at 1.10 Å, 1 N at 1.44 Å and 2 C at 1.53 and 1.54 Å", "C6, C7, C14 and C15": "1 H at 1.08 Å and 2 C at 1.38 to 1.41 Å (C–C–C 117 to 121°)", "C10": "1 O at 1.25 Å, 1 N at 1.33 Å (O–C–N 121°) and 1 C at 1.52 Å", "C11": "2 O at 1.23 and 1.30 Å (124° apart) and 1 C at 1.53 Å", "C12": "1 H at 1.08 Å, 1 N at 1.37 Å and 1 C at 1.38 Å (N–C–C 110°)", "C13": "2 H at 1.09 and 1.10 Å (105° apart) and 2 C at 1.49 and 1.52 Å (C–C–C 116°)", "H1, H2, H3, H4, H5, H8, H9, H10, H11, H12, H13, H14, H15, H16 and H18": "1 C at 1.08 to 1.10 Å", "H6": "1 N at 1.01 Å", "H7": "1 N at 1.02 Å, facing 1 O at 1.80 Å (N–H···O 168°)", "H17": "1 O at 1.02 Å, facing 1 O at 1.52 Å (O–H···O 165°)", "O1 and O2": "1 C at 1.23 to 1.25 Å", "O3": "1 H at 1.02 Å and 1 C at 1.30 Å", "N1 and N2": "1 H at 1.01 to 1.02 Å and 2 C at 1.33 to 1.44 Å (C–N–C 109 to 124°)"}, "lowest_mixture_of_other_formulas": [{"formula": "NH3·H2O", "space_group": "Pbca", "share_of_atoms": 0.368, "formation_energy_eV_per_atom": -0.675}, {"formula": "C", "share_of_atoms": 0.355}, {"formula": "CH4", "space_group": "I-43m", "share_of_atoms": 0.197, "formation_energy_eV_per_atom": -0.258, "structure_is_from": "the Materials Project"}, {"formula": "H2O", "space_group": "R-3", "share_of_atoms": 0.079, "formation_energy_eV_per_atom": -1.067, "structure_is_from": "the Materials Project"}], "energy_above_that_mixture_meV_per_atom": 131}, "measured": ["Measured at an unlisted temperature: a = 7.185 Å, b = 10.850 Å, c = 9.600 Å and β = 105.80° (Acta Crystallographica B, 1993; COD 2100931). The relaxed volume is 6.1% smaller. In the measured cell, the relaxed fractional coordinates put every atom but H within 0.17 Å of its measured place, and every H within 0.26 Å. A measured place of H is often rough, above all where it was found with X-rays, which hardly see H and put it too near the atom that it is bonded to."], "notes_on_the_results": {"notes": ["DFT reaches this structure both by itself and after a learned potential has taken the relaxation's first steps. No distortion of lower symmetry was looked for, except any that an order of spins or orbitals brings, so the crystal may be unstable against one.", "Its volume ends 6% smaller than in the measured structure from which it began. The calculation leaves out thermal and zero-point expansion.", "The strongest bonds, judged by their lengths, form separate C₁₅H₁₈O₃N₂ groups, and the shortest contact between those is H–O at 1.52 Å. Between atoms other than H it is O–O at 2.52 Å.", "No moments survive from a start with parallel spins.", "The band gap is indirect, from the zone-boundary point k = (0.5, 0, 0) to the zone-boundary point k = (0, 0, 0.5). The least direct gap lies at the zone-boundary point k = (0, 0, 0.5). Here k is in the reciprocal axes of the conventional cell."]}, "run_times": {"relaxation_and_ground_state": ["The learned potential PET-MAD, first guess at the structure, which DFT may not use (76 atoms): 32 s on 4 vCPUs (Intel Xeon).", "r²SCAN+rVV10 single point, 2 runs (76 atoms, 20 k-points, spin-polarised): 42 to 56 s each on 16 vCPUs (Intel Xeon).", "r²SCAN+rVV10 relaxation, 3 runs (76 atoms): from 18 s (12 k-points, 12 steps) to 2.3 min (20 k-points, 15 steps) on 16 vCPUs, summing to 3.4 min.", "r²SCAN+rVV10 single point with band energies, 2 runs (76 atoms, 20 k-points): 21 s (bands at 51 k-points) and 83 s (bands at 69 k-points) on 16 vCPUs.", "Together these used 1.8 vCPU-hours."]}}